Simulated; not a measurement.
{"step": "NH3* + O* → NH2* + OH*", "face": "ScSi(010)", "about": "Part of a network of reactions for the thermal atomic layer deposition of ScSi on itself. The slab was cut from the crystal at rev-vdW-DF2's lattice (a = 3.975, b = 9.870, c = 3.658 Å), and is 7.6 Å thick, with its lowest 50% of atoms held and Sc and Si outermost. In rev-vdW-DF2 it had the lowest surface energy of 26 endings of 9 low-index faces that aren't polar, each in its smallest cell, at chemical potentials midway between those of the film's equilibria with its two neighbouring solids. In rev-vdW-DF2's tests of this slab with Cl, CO and an adatom, a finer k-mesh than the energies' moved an energy of adsorption by up to 0.01 eV (0.6%), a wider cell (where the site was the same) by 0.007 eV (0.3%), and more held layers by 0.02 eV (1.1%), where the percentages are of those energies' mean size. Its low work function can bring the program's warning of density in the vacuum, but 7.5 Å more vacuum moved the energies of HN(CH₃)₂, CH₃ and Br by at most 0.001 eV (0.1% of their binding).", "method": "Plane-wave PAW DFT in our DFT code. rev-vdW-DF2 made the structures and vibrations, from starts that learned potentials proposed, and r²SCAN+rVV10, optB88-vdW and RPBE are single points on those structures. optB88-vdW is close kin to rev-vdW-DF2, so their agreement shows little, and RPBE has no dispersion, so it binds large fragments too weakly. A star marks what is adsorbed. Each fragment is alone in its cell on a clean face, where a film that grows is crowded and rough. Energies are electronic, with no zero-point energy unless they say so. The slab is Sc32Si32, with its lowest 32 atoms held, in a cell of 1.16 nm² by 25 Å, with a dipole correction. Its k-mesh is 2×2 shifted for structures and 3×3 for energies, which are extrapolated from a Gaussian smearing of 0.2 eV. Each energy had a search for lower electronic states. rev-vdW-DF2's also tested for a magnet, and the other methods have spin only where it found one. Wavenumbers are with the slab held still, so by the reduced mass the stretch of a bond to one of its atoms is too low, by up to about half where that atom is much the lighter. Reactants and products are each at their lowest found, and apart, from runs that aren't among those timed here. Atoms count as bonded within 1.22 times the sum of their covalent radii plus 0.1 Å, and hollows of different stacking aren't told apart.", "search": "The learned potential PET-MAD began 18 scans and 40 guesses with the bonds half made, and refined the lowest, which it also tried at 24 other places. Another learned potential climbed from 32 copies of the lowest tops. DFT tried 3 of the lowest paths, and a lower one may exist. Moves between sites and conformers are taken to be faster than the step. One calculator jumped between all these structures, which is the likely cause of any warning on its trajectory's energy.", "known_errors": ["Against 15 barriers of small molecules on Ru, Rh, Ir and NiAl, derived from measurements (three are those of functionals that match molecular beams, one of them RPBE), the mean absolute error was 0.41 eV (46% of the mean size) in rev-vdW-DF2, 0.50 (55%) in r²SCAN+rVV10, 0.35 (39%) in optB88-vdW and 0.16 (18%) in RPBE. On average rev-vdW-DF2 put the 7 from the gas 0.56 eV (77%) too low, the 5 splittings on the surface 0.29 eV (31%) too low and the 3 recombinations 0.28 eV (22%) too high. In rev-vdW-DF2, 29 differences between them of over 0.2 eV (0.87 on average) were 58% off, and 86% had the right sign. So rev-vdW-DF2 missed our pass mark (0.2 eV and 25%, with differences under 50% off and 85% right in sign). RPBE met it. Trends between faces are barely tested. No measured case had a halogen, a precursor or a large ligand, or was on Mo or a silicide.", "A random 162 steps were searched again on PET-MAD alone, about three times as hard and from another seed. In rev-vdW-DF2 its top was over 0.1 eV lower (about 14% of a typical barrier) in 24, and that much higher in 11. Only 10 of the lower ones were converged saddles that lead to the products, and those were at most 0.5 eV lower.", "As a test of the program alone, VASP made r²SCAN+rVV10 single points on the same structures for 1099 steps of smaller fragments without spin. Its barriers differed from our DFT code's by a mean 0.004 eV (0.6% of their mean size), and by at most 0.03."], "outcome": "The top is a saddle that was converged on DFT's forces, with a negative curvature along its mode. DFT relaxations from its two sides gave the structures before and after it. Those could stop at 0.05 eV/Å, so either may be a shelf and no true minimum.", "top_above_the_reactants_eV": {"rev-vdW-DF2": 0.38, "r²SCAN+rVV10": 0.37, "optB88-vdW": 0.39, "RPBE": 0.46, "range": "0.09 eV, 23% of their mean size (0.02 eV without RPBE)"}, "reaction_energy_eV": {"rev-vdW-DF2": -0.6, "r²SCAN+rVV10": -0.7, "optB88-vdW": -0.61, "RPBE": -0.54, "range": "0.16 eV, 26% of their mean size (0.10 eV without RPBE)", "signs": "agree"}, "rates": {"about": "By transition-state theory, at kT/h over the highest in free energy of the top and the two sides, with no tunnelling, diffusion or count of equivalent paths. Where two fragments meet, a constant is per site, and is to be multiplied by both coverages. The adsorbate's atoms vibrate harmonically on a rigid slab, with imaginary modes and those under 50 cm⁻¹ raised to that, which understates the entropy of what is loosely bound.", "°C": [200, 300, 400], "forward": {"rev-vdW-DF2_zero_point_change_to_the_top_eV": -0.15, "rev-vdW-DF2_prefactor_over_the_top_at_300_°C_per_s": "3.3e+11", "log10_rate_constant_per_s": {"rev-vdW-DF2": [9.0, 9.5, 9.8], "r²SCAN+rVV10": [9.1, 9.5, 9.8], "optB88-vdW": [8.9, 9.4, 9.7], "RPBE": [8.2, 8.8, 9.2], "range": [0.9, 0.7, 0.6], "range_without_RPBE": [0.2, 0.1, 0.1]}}, "backward": {"rev-vdW-DF2_zero_point_change_to_the_top_eV": -0.11, "rev-vdW-DF2_prefactor_over_the_top_at_300_°C_per_s": "6.0e+12", "log10_rate_constant_per_s": {"rev-vdW-DF2": [3.5, 5.1, 6.3], "r²SCAN+rVV10": [2.5, 4.3, 5.6], "optB88-vdW": [3.3, 5.0, 6.2], "RPBE": [3.3, 5.0, 6.1], "range": [1.0, 0.8, 0.7], "range_without_RPBE": [1.0, 0.8, 0.7]}}}, "in_rev-vdW-DF2": {"apart": {"NH3*": "N to 1 Sc", "O*": "O to 2 Sc", "NH2*": "N to 2 Sc", "OH*": "O to 2 Sc"}, "along_the_path": {"before": {"eV_against_the_top_on_the_structures_mesh": -0.52, "parting_N1–H2_Å": 1.03, "forming_H2–O5_Å": 2.63, "bonded": "N to 1 Sc; O to 2 Sc"}, "top": {"eV_against_the_top_on_the_structures_mesh": 0.0, "parting_N1–H2_Å": 1.4, "forming_H2–O5_Å": 1.21, "bonded": "N to 1 Sc; O to 2 Sc"}, "after": {"eV_against_the_top_on_the_structures_mesh": -0.95, "parting_N1–H2_Å": 3.24, "forming_H2–O5_Å": 0.97, "bonded": "N to 2 Sc; O to 2 Sc"}}, "at_the_top": {"bonds_to_the_slab_Å": {"N1–Sc(s)": [2.25], "O5–Sc(s)": [2.06, 2.08]}, "own_bonds_Å": {"N1–H3": 1.03, "N1–H4": 1.03, "H2–O5": 1.21}, "bader_charge_e": -1.37, "bader_charges_e": {"N1": -1.24, "H2": 0.53, "H3": 0.3, "H4": 0.31, "O5": -1.27}, "work_function_eV": {"clean": 2.93, "with_it": 3.12}, "d_band_centre_of_the_bonded_atoms_when_clean_eV": 1.38, "largest_move_of_a_slab_atom_Å": 0.54, "wavenumbers_cm-1": "1137i 117 184 274 326 355 437 556 578 688 1340 1463 1499 3303 3384", "structure_Å": "N1 0.00 0.00 2.12; H2 0.51 -1.29 1.90; H3 -0.84 -0.14 2.70; H4 0.68 0.44 2.76; O5 1.04 -2.32 1.59; Sc(s) -0.40 1.14 0.23; Sc(s) 2.33 -1.55 0.18; Sc(s) 0.19 -3.77 0.36"}}, "notes_on_the_results": {"doubts": ["The minimum just before the top, with the reactants side by side, lies 0.11 eV below them apart, so the barrier from there is that much higher."]}, "run_times": ["a search for a fragment's poses with the learned potential PET-MAD (68 atoms): 104 s on 16 vCPUs (Intel Xeon).", "a search for a step's saddles with the learned potential PET-MAD (69 atoms): 485 s on 16 vCPUs (AMD EPYC).", "rev-vdW-DF2 search for a saddle and its ends in our DFT code, with the learned potential PET-MAD choosing the steps (69 atoms): 685 s on 16 vCPUs (AMD EPYC).", "rev-vdW-DF2 relaxation of a slab in our DFT code (64 atoms): 66 s on 16 vCPUs (Intel Xeon).", "rev-vdW-DF2 single point on a slab in our DFT code, with a search for lower electronic states, 3 runs (64 to 69 atoms): 26 to 242 s each on 16 vCPUs (AMD EPYC, Intel Xeon).", "r²SCAN+rVV10 single point on a slab in our DFT code, with a search for lower electronic states, 2 runs (64 to 69 atoms): 99 to 382 s each on 16 vCPUs (AMD EPYC).", "optB88-vdW single point on a slab in our DFT code, with a search for lower electronic states, 2 runs (64 to 69 atoms): 34 to 137 s each on 16 vCPUs (AMD EPYC, Intel Xeon).", "RPBE single point on a slab in our DFT code, with a search for lower electronic states, 2 runs (64 to 69 atoms): 42 to 48 s each on 16 vCPUs (AMD EPYC, Intel Xeon).", "searches for saddles and their ends with a learned potential, and not DFT (69 atoms): 34 s on one shared H100.", "rev-vdW-DF2 force constants of an adsorbate by finite differences in our DFT code (69 atoms): 493 s on 16 vCPUs (Intel Xeon)."]}